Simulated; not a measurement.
{"series": "Core levels after a step on amorphous SiO₂ with 4.1 OH per nm²: AlCl₃ monomer loses one Cl after another, the first as it arrives from the gas", "what_changes": "the number of ligands already lost", "about": "These values are gathered from the members' own records, and the series may have further members that aren't given here. A pair of members is compared in the methods that have both. The methods disagree on it if two put it in opposite orders, each by more than any stated margin, and it's otherwise too close to tell if one is within that margin. Signs are counted likewise. A percentage is null where the mean size is within the margin. Agreement between methods doesn't show that they're right.", "quantities": [{"quantity": "Al 2p3/2 binding energy from the clean face's vacuum level, in eV", "methods_and_checks": ["Plane-wave PAW DFT in VASP 6.6.1, as the difference of total energies with and without a core hole, corrected on a surface for the hole's periodic images. Each functional takes the same structure, which r²SCAN+rVV10 in our DFT code relaxed, mostly from a learned potential's proposal. Each element's binding energies are tied to one measured line, so the functionals' agreement on their size shows little, and it's their changes between members that test them. The runs have a frozen core, and on our test molecules r²SCAN's 2p shifts of Al, Si, P and S were on average 6 to 7% larger than all-electron PySCF's, by up to 0.6 eV, and some metals' were off by as large a share or more. A small shift whose initial- and final-state parts nearly cancel can be off by a larger one. A member with unlike atoms of an element gives the sort that its note names. Unless the quantity names an element, that atom can be of another element from one member to the next, as the one that binds comes first. Outside metals each face has its own zero, its vacuum level, so a change of binding energy between faces includes that of their potentials, and spectra wouldn't show it as it stands. Members can differ in their site and coverage, and their own records have the known errors."], "members": [{"member": "0", "note": "2p3/2 of Al in AlCl2, bonded to 2 Cl, and to 2 O of the surface; its sort is unchecked against measurements", "r²SCAN": 80.83, "HSE06": 80.8, "PBEsol": 80.57}, {"member": "2", "note": "2p3/2 of Al, bonded to 4 O of the surface; its sort is unchecked against measurements", "r²SCAN": 81.18, "HSE06": 81.19, "PBEsol": 80.95}], "agreement": {"margin": 0.1, "all methods": {"on_each_member's_sign": {"agree": 2, "disagree": 0}, "on_each_pair's_order": {"agree": 1, "disagree": 0}}, "HSE06 against r²SCAN": {"on_each_member's_sign": {"agree": 2, "disagree": 0}, "on_each_pair's_order": {"agree": 1, "disagree": 0}, "mean_difference": -0.01, "mean_absolute_difference_as_percent_of_the_mean_size": 0.0, "mean_absolute_difference_in_changes_between_members_as_percent_of_their_mean_size": 11.4}, "PBEsol against r²SCAN": {"on_each_member's_sign": {"agree": 2, "disagree": 0}, "on_each_pair's_order": {"agree": 1, "disagree": 0}, "mean_difference": -0.245, "mean_absolute_difference_as_percent_of_the_mean_size": 0.3, "mean_absolute_difference_in_changes_between_members_as_percent_of_their_mean_size": 8.6}}}, {"quantity": "shift from the substrate's own line, of a surface atom that the species has changed, in eV", "methods_and_checks": ["Plane-wave PAW DFT in VASP 6.6.1, as the difference of total energies with and without a core hole, corrected on a surface for the hole's periodic images. Each functional takes the same structure, which r²SCAN+rVV10 in our DFT code relaxed, mostly from a learned potential's proposal. Each element's binding energies are tied to one measured line, so the functionals' agreement on their size shows little, and it's their changes between members that test them. The runs have a frozen core, and on our test molecules r²SCAN's 2p shifts of Al, Si, P and S were on average 6 to 7% larger than all-electron PySCF's, by up to 0.6 eV, and some metals' were off by as large a share or more. A small shift whose initial- and final-state parts nearly cancel can be off by a larger one. A member with unlike atoms of an element gives the sort that its note names. Unless the quantity names an element, that atom can be of another element from one member to the next, as the one that binds comes first. Outside metals each face has its own zero, its vacuum level, so a change of binding energy between faces includes that of their potentials, and spectra wouldn't show it as it stands. Members can differ in their site and coverage, and their own records have the known errors."], "members": [{"member": "0", "note": "1s of surface O bonded to Si, and to Al of the species; its sort is unchecked against measurements", "r²SCAN": -1.08, "HSE06": -1.07, "PBEsol": -1.02}, {"member": "2", "note": "1s of surface O bonded to Si, and to Al of the species; its sort is unchecked against measurements", "r²SCAN": -0.77, "HSE06": -0.72, "PBEsol": -0.69}], "agreement": {"margin": 0.1, "all methods": {"on_each_member's_sign": {"agree": 2, "disagree": 0}, "on_each_pair's_order": {"agree": 1, "disagree": 0}}, "HSE06 against r²SCAN": {"on_each_member's_sign": {"agree": 2, "disagree": 0}, "on_each_pair's_order": {"agree": 1, "disagree": 0}, "mean_difference": 0.03, "mean_absolute_difference_as_percent_of_the_mean_size": 3.2, "mean_absolute_difference_in_changes_between_members_as_percent_of_their_mean_size": 12.9}, "PBEsol against r²SCAN": {"on_each_member's_sign": {"agree": 2, "disagree": 0}, "on_each_pair's_order": {"agree": 1, "disagree": 0}, "mean_difference": 0.07, "mean_absolute_difference_as_percent_of_the_mean_size": 7.6, "mean_absolute_difference_in_changes_between_members_as_percent_of_their_mean_size": 6.5}}}]}